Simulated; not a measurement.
{"formula": "Ba3Ge2B6O16", "space_group": "P-1", "property": "orbital make-up of the electronic states", "method": {"name": "r²SCAN, with Löwdin's projections of the states", "program": "our DFT code", "known_error": "In our tests on 61 crystals, our DFT code and VASP agreed within 0.05 eV on a centre and 1 point on a share nine times in ten, but another choice of orbitals often changes a share by 10 to 60% of itself, and typically moves a centre by 0.1 eV, or by 0.3 for an early metal's d and 0.7 for a metal's p."}, "notes": ["Our DFT code projects the states on free atoms' orbitals, made orthogonal by Löwdin's method, and our own script averages over energy, so counts and shares are approximate.", "A shell's centre is the mean energy of the middle 80% of its filled states, over all its element's atoms, and its marks are the means around their 10% and 90% points. Its count includes its share of the bonds, so a formally empty shell has one too.", "What a shell has below the lowest energy that is counted, as in the 2s bands of N, O and F, is left out, so its count can be short.", "Energies are from the valence-band top, and states are counted down to −12 eV, or −17 for Ba 5p and Ge 4s. A shell may have gaps between its marks, so its centre is a mean and needn't be a level. Weight in a distant band can pull a mark far out, and the centre too.", "The shares of the highest filled and the lowest empty state are means over any states that are degenerate with them. Those within 0.3 eV can differ, since a flatter band nearby can outweigh that state.", "The empty d shell of Ba is projected on for the shares, and not for the counts.", "The d shell of Ba is wide enough to take in part of the neighbours' states, so its weight in the filled states can be too high.", "These states are calculated without spin–orbit coupling, which would split Ba 5p.", "The remaining notes are on the crystal's structure and ground state.", "The gap in r²SCAN is typically 20 to 30% too narrow, by our tests."], "caution": "Some of these results are doubtful; see the notes after them.", "values": {"filled_shells": {"Ba 5p": {"electrons_per_atom": 5.9, "centre_eV": -10.24, "lower_mark_eV": -10.4, "upper_mark_eV": -8.9}, "Ge 4s": {"electrons_per_atom": 0.6, "centre_eV": -8.26, "lower_mark_eV": -9.5, "upper_mark_eV": -5.0}, "Ge 4p": {"electrons_per_atom": 1.0, "centre_eV": -4.98, "lower_mark_eV": -7.5, "upper_mark_eV": -2.2}, "B 2p": {"electrons_per_atom": 1.1, "centre_eV": -5.28, "lower_mark_eV": -7.9, "upper_mark_eV": -2.6}, "O 2p": {"electrons_per_atom": 5.0, "centre_eV": -2.95, "lower_mark_eV": -7.2, "upper_mark_eV": -0.7}}, "shares_within_0.3_eV_of_the_valence_band_top_percent": {"O 2p": 94, "Ba 5d": 3, "the rest": 3}, "shares_within_0.3_eV_of_the_conduction_band_bottom_percent": {"Ge 4s": 22, "O 2p": 17, "Ba 5d": 7, "B 2p": 3, "Ge 4p": 1, "the rest": 50}, "shares_of_the_highest_filled_state_percent": {"O 2p": 95, "the rest": 4}, "shares_of_the_lowest_empty_state_percent": {"Ge 4s": 20, "O 2p": 14, "Ba 5d": 6, "B 2p": 3, "the rest": 57}}, "structure": {"cell": {"a": 5.106, "b": 7.651, "c": 8.637, "alpha": 77.39, "beta": 77.34, "gamma": 88.25}, "sites": [["Ba", "1a", 0, 0, 0], ["Ba", "2i", 0.1184, 0.5788, 0.7408], ["Ge", "2i", 0.2714, 0.1697, 0.558], ["B", "2i", 0.3086, 0.756, 0.2949], ["B", "2i", 0.4605, 0.3044, 0.9729], ["B", "2i", 0.4701, 0.0918, 0.2463], ["O", "2i", 0.0169, 0.7177, 0.3713], ["O", "2i", 0.1945, 0.3222, 0.9956], ["O", "2i", 0.2676, 0.1766, 0.3556], ["O", "2i", 0.29, 0.9556, 0.6784], ["O", "2i", 0.3662, 0.9393, 0.2035], ["O", "2i", 0.3707, 0.6334, 0.1806], ["O", "2i", 0.4128, 0.775, 0.9028], ["O", "2i", 0.4591, 0.7033, 0.4265]], "relaxed_in": "r²SCAN", "starting_structure": "a measured one from the Crystallography Open Database"}, "ground_state": {"method": "r²SCAN", "program": "our DFT code", "energy_above_hull_meV_per_atom": 0, "magnetic_order": "none"}, "notes_on_the_results": {"notes": ["The highest energy at which Ba 5p holds most of the states is −10.03 eV, and the next band begins 0.40 eV above that.", "The rest of the states lies in shells that aren't named, such as most elements' outer s, or in no orbital, as between the atoms. At the conduction-band bottom it is so large that the named shells are a poor description. Most metals' empty p shells aren't projected on, so their neighbours' counts and shares take in part of that weight."]}, "run_times": {"this_property": ["Our DFT code, r²SCAN single point with density of states, 2 runs (27 atoms, 60 k-points, 616-point k-mesh for the density of states): 1.8 min each on 16 vCPUs (AMD EPYC).", "Of these, the runs added for the analysis of the shells used 29 vCPU-minutes.", "Of these, the runs added for the analysis of the band edges used 28 vCPU-minutes."]}}